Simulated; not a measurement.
{"formula": "Mg4Pt2InAl", "space_group": "P-6m2", "property": "optical response and colour of a metal", "method": {"name": "r²SCAN", "program": "dft", "known_error": "In our tests on 21 metals, its reflectance near 633 nm missed the measured one by 4 percentage points in the median, but by 19 to 28 in copper, TiN and AuAl₂, and in an earlier test by 38 in VN."}, "notes": ["The spectrum is that of independent particles, without local fields or spin–orbit coupling. The free electrons' damping isn't calculated, but taken as 0.1 eV. The transitions between bands are smeared by 0.1 eV, and their lifetimes, which would smooth peaks and dips, are left out.", "A reflectance is a flat surface's at normal incidence, and the colour is that of its mirror reflection in daylight. They and ε are means over polarisations. The film is free-standing and has that mean ε, and the sunlight is AM1.5G. The sphere is far smaller than the wavelength, and a value for a range is a mean over photon energy. The dip is the lowest clear local minimum from 390 to 750 nm, and its place is only rough.", "The lowest plasmon is taken as the first energy at which ε₁ rises through zero with an ε₂ under 2, or under 5 if that zero is sharp. The strongest peak of energy loss can lie far higher. Over 8 eV ε₁ often grazes zero, so the plasmon can be many eV wide, and another zero could have counted. Its energy hasn't been tested against measurement."], "values": {"unscreened_plasma_energy_of_free_electrons_eV": 5.44, "least_unscreened_plasma_energy_over_polarisations_eV": 3.59, "polarisation_of_plasmon_and_onset": "across c", "lowest_plasmon_eV": 13.88, "interband_onset_eV": null, "reflectance_percent": {"450 nm": 48, "550 nm": 59, "633 nm": 53, "650 nm": 53}, "permittivity_at_633_nm": {"ε1": 2.6, "ε2": 18}, "dip_in_reflectance": {"wavelength_nm": 690, "reflectance_percent": 52}, "interband_ε2": {"0.5 eV": 23, "0.75 eV": 26, "1 eV": 19, "1.25 eV": 11, "1.5 eV": 10, "2 eV": 19, "3 eV": 8.7, "5 eV": 6.0}, "colour_CIELAB": {"L*": 80, "a*": -7, "b*": 8, "C*": 10}, "sunlight_absorbed_by_an_opaque_piece_percent": 40, "daylight_through_a_10_nm_film_percent": 25, "width_of_hyperbolic_range_eV": 0.21, "absorption_of_a_small_sphere_in_water_um2_per_um3": {"400 to 700 nm": 21, "700 to 1350 nm": 6.4}, "mean_interband_ε2_from_800_to_2500_nm": 18}, "structure": {"cell": {"a": 4.506, "c": 8.51}, "sites": [["Mg", "2g", 0, 0, 0.3323], ["Mg", "2h", "1/3", "2/3", 0.1742], ["Pt", "1a", 0, 0, 0], ["Pt", "1d", "1/3", "2/3", 0.5], ["In", "1e", "2/3", "1/3", 0], ["Al", "1f", "2/3", "1/3", 0.5]], "relaxed_in": "r²SCAN", "starting_structure": "a calculated one from the Open Quantum Materials Database"}, "ground_state": {"method": "r²SCAN", "program": "dft", "energy_above_hull_meV_per_atom": 34, "magnetic_order": "none"}, "notes_on_the_results": {"notes": ["The free electrons' plasma energy is 5.44 eV (6.2 across c and 3.6 along c). The plasmon is given for light polarised across c, where the crystal conducts best. That polarisation's ε₁ first rises through zero at 3.23 eV, but with an ε₂ of 9.0 that is too damped to count as a plasmon. The lowest zero that is sharp, or has little loss, is the plasmon at 13.88 eV.", "Up to 8 eV, the mean ε₂ of the transitions between bands has local peaks of 20 at 2.1 eV and 13 at 3.6 eV. For light polarised across c, the ε₂ of the transitions between bands is already over 1 at 0.3 eV, the lowest energy that is looked at, so no onset is given. A clear window, in which it stays under 1 just above the plasmon, is looked for only where the plasmon lies under 5 eV.", "At 633 nm, by axis, ε is −3.1 + 15i across c and 14 + 25i along c.", "Between 0.5 and 5 eV, a small sphere of it in water absorbs with its most prominent peak at 3.04 eV, where its cross-section for each volume is 34 μm² per μm³ and ε is −1.7 + 9.0i for the polarisation that absorbs most. By 5 eV that cross-section has risen further, to 89. The sphere's plasmon needs ε₁ near −3.5 and a small ε₂.", "From 1.25 eV to 1.46 eV the crystal is hyperbolic: ε₁ is negative for one polarisation and positive for another, and in both larger in size than ε₂. The loss matters least at 1.33 eV, where ε is −19 + 14i across c and 8.1 + 6.1i along c. Its lower end is set by the positive ε₁, and just beyond it ε is 6.0 + 6.2i along c. Its upper end is set by the negative ε₁, and just beyond it ε is −13 + 14i across c."]}, "run_times": {"this_property": ["r²SCAN single point with independent-particle optics (8 atoms, 500 k-points, 101 bands, k·p interpolation between the k-points): 80 s on 4 vCPUs (AMD EPYC)."]}}